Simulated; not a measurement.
{"formula": "La2YMg6", "space_group": "P6/mmm", "property": "electric field gradients and quadrupole couplings", "method": {"name": "r²SCAN", "program": "dft", "known_error": "In our tests on 74 crystals, 83 quadrupole couplings of various elements lay typically 10% from the measured ones, and within 25% four times in five, though small ones can be far off."}, "notes": ["The gradients are for atoms at rest. Vzz is the tensor's principal value of largest size. A coupling is the size of eQVzz/h, for the isotope's tabulated quadrupole moment Q (Stone, IAEA, INDC(NDS)-0833, 2021)."], "caution": "Some of these results are doubtful; see the notes after them.", "values": {"sites": {"La": {"Vzz_1e21_V_per_m2": 19.9, "asymmetry": 0.0, "Vzz_axis": "along c (towards a neighbouring La)", "isotope": "139La", "quadrupole_coupling_size_MHz": 99.0, "highest_NQR_line_MHz": 21.2}, "Y": {"Vzz_1e21_V_per_m2": -1.39, "asymmetry": 0.0}, "Mg": {"Vzz_1e21_V_per_m2": 0.93, "asymmetry": 0.03, "isotope": "25Mg", "quadrupole_coupling_size_MHz": 4.48, "highest_NQR_line_MHz": 1.34}}}, "structure": {"cell": {"a": 9.245, "c": 3.375}, "sites": [["La", "2c", "1/3", "2/3", 0], ["Y", "1a", 0, 0, 0], ["Mg", "6k", 0.3276, 0, 0.5]], "relaxed_in": "r²SCAN", "starting_structure": "a calculated one from the Alexandria database"}, "ground_state": {"method": "r²SCAN", "program": "dft", "energy_above_hull_meV_per_atom": 41, "magnetic_order": "none"}, "notes_on_the_results": {"notes": ["At Y and Mg, a coarser mesh of k-points may change the gradient by up to a quarter, or by 0.04 × 10²¹ V/m² where it is small."]}, "run_times": {"this_property": ["r²SCAN single point with electric field gradients (9 atoms, 1,944 k-points): 12 s on 16 vCPUs (AMD EPYC).", "r²SCAN single point with electric field gradients (9 atoms, 931 k-points): 20 s on 4 vCPUs (AMD EPYC).", "Together these used 4.5 vCPU-minutes."]}}